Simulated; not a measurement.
{"formula": "TiNb2O7", "space_group": "Cm", "property": "infrared spectrum", "method": {"name": "r²SCAN, from the harmonic vibrations at Γ and the Born charges", "program": "dft", "known_error": "In our tests of r²SCAN on 200 measured infrared and Raman lines of 41 crystals, half of the frequencies were within 1.6% and nine in ten within 7%, soft ones worst, but no intensity was compared with a measurement."}, "notes": ["By symmetry, the optical modes are 58A′ + 29A″, seen in both Raman and infrared spectra.", "Only a few kinds of bond are examined in naming a mode's motion, so it may also stretch others.", "The lines are at their harmonic, transverse frequencies, and a negative one is imaginary. Stability away from Γ wasn't calculated. Intensities are areas, averaged over directions and for a mole of the formula as it's written. A relative one has the largest as 100. Brackets give the direction of the field that is absorbed. Only the main shares of the kinetic energy are given.", "The remaining notes are on the crystal's structure and ground state.", "The gap in r²SCAN is typically 20 to 30% too narrow, by our tests."], "caution": "Some of these results are doubtful; see the notes after them.", "values": {"infrared_active_lines": 87, "strongest_line_cm-1": null, "as_calculated_for_the_unstable_structure": {"strongest_line_cm-1": null, "its_intensity_km_per_mol": null, "total_intensity_km_per_mol": 22097, "highest_polar_longitudinal_frequency_cm-1": 1038, "lines": [{"frequency_cm-1": -396, "symmetry": "A″ (∥ b)", "relative_intensity": 100, "raman_active": true, "kinetic_energy": "Ti 53%, O 47%", "motion": "stretches Ti–O"}, {"frequency_cm-1": 61, "symmetry": "A″ (∥ b)", "relative_intensity": 1, "raman_active": true, "kinetic_energy": "Nb 59%, O 28%"}, {"frequency_cm-1": 74, "symmetry": "A′ (⊥ b)", "relative_intensity": 0, "raman_active": true, "kinetic_energy": "Nb 60%, O 26%"}, {"frequency_cm-1": 86, "symmetry": "A′ (⊥ b)", "relative_intensity": 0, "raman_active": true, "kinetic_energy": "Nb 71%, Ti 17%"}, {"frequency_cm-1": 86, "symmetry": "A″ (∥ b)", "relative_intensity": 0, "raman_active": true, "kinetic_energy": "Nb 76%, O 16%"}, {"frequency_cm-1": 95, "symmetry": "A″ (∥ b)", "relative_intensity": 0, "raman_active": true, "kinetic_energy": "Nb 57%, O 31%"}, {"frequency_cm-1": 97, "symmetry": "A′ (⊥ b)", "relative_intensity": 4, "raman_active": true, "kinetic_energy": "Nb 55%, O 27%, Ti 18%"}, {"frequency_cm-1": 108, "symmetry": "A′ (⊥ b)", "relative_intensity": 0, "raman_active": true, "kinetic_energy": "O 43%, Nb 42%"}, {"frequency_cm-1": 113, "symmetry": "A″ (∥ b)", "relative_intensity": 0, "raman_active": true, "kinetic_energy": "Nb 67%, O 17%, Ti 16%"}, {"frequency_cm-1": 126, "symmetry": "A′ (⊥ b)", "relative_intensity": 0, "raman_active": true, "kinetic_energy": "O 66%, Nb 29%"}, {"frequency_cm-1": 130, "symmetry": "A′ (⊥ b)", "relative_intensity": 0, "raman_active": true, "kinetic_energy": "O 79%"}, {"frequency_cm-1": 131, "symmetry": "A″ (∥ b)", "relative_intensity": 0, "raman_active": true, "kinetic_energy": "Nb 90%"}, {"frequency_cm-1": 141, "symmetry": "A″ (∥ b)", "relative_intensity": 0, "raman_active": true, "kinetic_energy": "Nb 40%, Ti 35%, O 25%"}, {"frequency_cm-1": 150, "symmetry": "A′ (⊥ b)", "relative_intensity": 1, "raman_active": true, "kinetic_energy": "O 80%"}, {"frequency_cm-1": 160, "symmetry": "A′ (⊥ b)", "relative_intensity": 2, "raman_active": true, "kinetic_energy": "O 52%, Nb 46%"}, {"frequency_cm-1": 160, "symmetry": "A″ (∥ b)", "relative_intensity": 1, "raman_active": true, "kinetic_energy": "Nb 51%, Ti 35%"}, {"frequency_cm-1": 178, "symmetry": "A″ (∥ b)", "relative_intensity": 11, "raman_active": true, "kinetic_energy": "Ti 53%, Nb 24%, O 24%"}, {"frequency_cm-1": 186, "symmetry": "A′ (⊥ b)", "relative_intensity": 11, "raman_active": true, "kinetic_energy": "O 65%, Nb 32%"}, {"frequency_cm-1": 192, "symmetry": "A′ (⊥ b)", "relative_intensity": 61, "raman_active": true, "kinetic_energy": "O 71%, Nb 18%"}, {"frequency_cm-1": 198, "symmetry": "A″ (∥ b)", "relative_intensity": 6, "raman_active": true, "kinetic_energy": "O 94%"}, {"frequency_cm-1": 217, "symmetry": "A″ (∥ b)", "relative_intensity": 2, "raman_active": true, "kinetic_energy": "O 94%"}, {"frequency_cm-1": 220, "symmetry": "A′ (⊥ b)", "relative_intensity": 27, "raman_active": true, "kinetic_energy": "O 52%, Nb 44%"}, {"frequency_cm-1": 221, "symmetry": "A′ (⊥ b)", "relative_intensity": 12, "raman_active": true, "kinetic_energy": "O 60%, Nb 38%"}, {"frequency_cm-1": 224, "symmetry": "A′ (⊥ b)", "relative_intensity": 15, "raman_active": true, "kinetic_energy": "O 53%, Nb 42%"}, {"frequency_cm-1": 226, "symmetry": "A″ (∥ b)", "relative_intensity": 0, "raman_active": true, "kinetic_energy": "O 98%"}, {"frequency_cm-1": 231, "symmetry": "A′ (⊥ b)", "relative_intensity": 6, "raman_active": true, "kinetic_energy": "O 70%, Nb 22%"}, {"frequency_cm-1": 237, "symmetry": "A′ (⊥ b)", "relative_intensity": 6, "raman_active": true, "kinetic_energy": "O 62%, Ti 21%, Nb 17%"}, {"frequency_cm-1": 241, "symmetry": "A″ (∥ b)", "relative_intensity": 61, "raman_active": true, "kinetic_energy": "O 71%, Ti 21%"}, {"frequency_cm-1": 242, "symmetry": "A′ (⊥ b)", "relative_intensity": 7, "raman_active": true, "kinetic_energy": "O 71%, Nb 21%"}, {"frequency_cm-1": 252, "symmetry": "A″ (∥ b)", "relative_intensity": 2, "raman_active": true, "kinetic_energy": "O 89%"}, {"frequency_cm-1": 256, "symmetry": "A′ (⊥ b)", "relative_intensity": 10, "raman_active": true, "kinetic_energy": "O 86%"}, {"frequency_cm-1": 257, "symmetry": "A′ (⊥ b)", "relative_intensity": 1, "raman_active": true, "kinetic_energy": "O 73%, Nb 16%"}, {"frequency_cm-1": 257, "symmetry": "A″ (∥ b)", "relative_intensity": 0, "raman_active": true, "kinetic_energy": "O 95%"}, {"frequency_cm-1": 259, "symmetry": "A′ (⊥ b)", "relative_intensity": 25, "raman_active": true, "kinetic_energy": "O 80%"}, {"frequency_cm-1": 260, "symmetry": "A″ (∥ b)", "relative_intensity": 1, "raman_active": true, "kinetic_energy": "O 92%"}, {"frequency_cm-1": 261, "symmetry": "A′ (⊥ b)", "relative_intensity": 0, "raman_active": true, "kinetic_energy": "Nb 53%, O 41%"}, {"frequency_cm-1": 267, "symmetry": "A′ (⊥ b)", "relative_intensity": 6, "raman_active": true, "kinetic_energy": "O 70%, Ti 17%"}, {"frequency_cm-1": 269, "symmetry": "A″ (∥ b)", "relative_intensity": 0, "raman_active": true, "kinetic_energy": "O 92%"}, {"frequency_cm-1": 270, "symmetry": "A′ (⊥ b)", "relative_intensity": 3, "raman_active": true, "kinetic_energy": "O 85%"}, {"frequency_cm-1": 275, "symmetry": "A′ (⊥ b)", "relative_intensity": 11, "raman_active": true, "kinetic_energy": "O 80%"}, {"frequency_cm-1": 278, "symmetry": "A″ (∥ b)", "relative_intensity": 0, "raman_active": true, "kinetic_energy": "O 85%"}, {"frequency_cm-1": 284, "symmetry": "A′ (⊥ b)", "relative_intensity": 9, "raman_active": true, "kinetic_energy": "O 55%, Nb 23%, Ti 22%"}, {"frequency_cm-1": 287, "symmetry": "A′ (⊥ b)", "relative_intensity": 1, "raman_active": true, "kinetic_energy": "O 60%, Nb 25%"}, {"frequency_cm-1": 288, "symmetry": "A″ (∥ b)", "relative_intensity": 0, "raman_active": true, "kinetic_energy": "O 97%"}, {"frequency_cm-1": 296, "symmetry": "A′ (⊥ b)", "relative_intensity": 3, "raman_active": true, "kinetic_energy": "O 69%, Nb 17%"}, {"frequency_cm-1": 300, "symmetry": "A″ (∥ b)", "relative_intensity": 9, "raman_active": true, "kinetic_energy": "O 94%"}, {"frequency_cm-1": 300, "symmetry": "A′ (⊥ b)", "relative_intensity": 10, "raman_active": true, "kinetic_energy": "O 74%, Nb 21%"}, {"frequency_cm-1": 305, "symmetry": "A′ (⊥ b)", "relative_intensity": 2, "raman_active": true, "kinetic_energy": "O 73%"}, {"frequency_cm-1": 311, "symmetry": "A′ (⊥ b)", "relative_intensity": 12, "raman_active": true, "kinetic_energy": "O 67%, Ti 19%"}, {"frequency_cm-1": 320, "symmetry": "A′ (⊥ b)", "relative_intensity": 6, "raman_active": true, "kinetic_energy": "O 56%, Ti 30%"}, {"frequency_cm-1": 328, "symmetry": "A′ (⊥ b)", "relative_intensity": 2, "raman_active": true, "kinetic_energy": "O 64%, Ti 20%, Nb 16%"}, {"frequency_cm-1": 333, "symmetry": "A′ (⊥ b)", "relative_intensity": 6, "raman_active": true, "kinetic_energy": "O 82%"}, {"frequency_cm-1": 350, "symmetry": "A′ (⊥ b)", "relative_intensity": 1, "raman_active": true, "kinetic_energy": "O 85%"}, {"frequency_cm-1": 352, "symmetry": "A″ (∥ b)", "relative_intensity": 1, "raman_active": true, "kinetic_energy": "O 90%"}, {"frequency_cm-1": 353, "symmetry": "A′ (⊥ b)", "relative_intensity": 3, "raman_active": true, "kinetic_energy": "O 85%"}, {"frequency_cm-1": 373, "symmetry": "A′ (⊥ b)", "relative_intensity": 2, "raman_active": true, "kinetic_energy": "O 75%"}, {"frequency_cm-1": 383, "symmetry": "A′ (⊥ b)", "relative_intensity": 2, "raman_active": true, "kinetic_energy": "O 77%"}, {"frequency_cm-1": 409, "symmetry": "A′ (⊥ b)", "relative_intensity": 2, "raman_active": true, "kinetic_energy": "O 65%, Nb 22%"}, {"frequency_cm-1": 424, "symmetry": "A′ (⊥ b)", "relative_intensity": 1, "raman_active": true, "kinetic_energy": "O 75%"}, {"frequency_cm-1": 424, "symmetry": "A″ (∥ b)", "relative_intensity": 22, "raman_active": true, "kinetic_energy": "O 95%", "motion": "stretches Ti–O"}, {"frequency_cm-1": 440, "symmetry": "A′ (⊥ b)", "relative_intensity": 1, "raman_active": true, "kinetic_energy": "O 85%"}, {"frequency_cm-1": 458, "symmetry": "A″ (∥ b)", "relative_intensity": 61, "raman_active": true, "kinetic_energy": "O 90%", "motion": "stretches Ti–O and Nb–O"}, {"frequency_cm-1": 458, "symmetry": "A′ (⊥ b)", "relative_intensity": 13, "raman_active": true, "kinetic_energy": "O 77%"}, {"frequency_cm-1": 462, "symmetry": "A′ (⊥ b)", "relative_intensity": 2, "raman_active": true, "kinetic_energy": "O 80%"}, {"frequency_cm-1": 476, "symmetry": "A′ (⊥ b)", "relative_intensity": 2, "raman_active": true, "kinetic_energy": "O 83%"}, {"frequency_cm-1": 485, "symmetry": "A′ (⊥ b)", "relative_intensity": 2, "raman_active": true, "kinetic_energy": "O 80%"}, {"frequency_cm-1": 501, "symmetry": "A′ (⊥ b)", "relative_intensity": 1, "raman_active": true, "kinetic_energy": "O 67%, Ti 19%"}, {"frequency_cm-1": 505, "symmetry": "A′ (⊥ b)", "relative_intensity": 13, "raman_active": true, "kinetic_energy": "O 75%"}, {"frequency_cm-1": 508, "symmetry": "A″ (∥ b)", "relative_intensity": 72, "raman_active": true, "kinetic_energy": "O 93%", "motion": "stretches Nb–O"}, {"frequency_cm-1": 518, "symmetry": "A′ (⊥ b)", "relative_intensity": 11, "raman_active": true, "kinetic_energy": "O 53%, Nb 26%, Ti 21%"}, {"frequency_cm-1": 549, "symmetry": "A″ (∥ b)", "relative_intensity": 28, "raman_active": true, "kinetic_energy": "O 95%", "motion": "stretches Nb–O"}, {"frequency_cm-1": 556, "symmetry": "A″ (∥ b)", "relative_intensity": 0, "raman_active": true, "kinetic_energy": "O 97%", "motion": "stretches Nb–O"}, {"frequency_cm-1": 617, "symmetry": "A′ (⊥ b)", "relative_intensity": 6, "raman_active": true, "kinetic_energy": "O 83%", "motion": "stretches Ti–O and Nb–O"}, {"frequency_cm-1": 636, "symmetry": "A″ (∥ b)", "relative_intensity": 8, "raman_active": true, "kinetic_energy": "O 98%", "motion": "stretches Nb–O"}, {"frequency_cm-1": 642, "symmetry": "A″ (∥ b)", "relative_intensity": 3, "raman_active": true, "kinetic_energy": "O 98%", "motion": "stretches Nb–O"}, {"frequency_cm-1": 666, "symmetry": "A′ (⊥ b)", "relative_intensity": 26, "raman_active": true, "kinetic_energy": "O 85%", "motion": "stretches Nb–O"}, {"frequency_cm-1": 675, "symmetry": "A″ (∥ b)", "relative_intensity": 2, "raman_active": true, "kinetic_energy": "O 97%", "motion": "stretches Nb–O"}, {"frequency_cm-1": 707, "symmetry": "A′ (⊥ b)", "relative_intensity": 61, "raman_active": true, "kinetic_energy": "O 88%", "motion": "stretches Nb–O"}, {"frequency_cm-1": 749, "symmetry": "A′ (⊥ b)", "relative_intensity": 7, "raman_active": true, "kinetic_energy": "O 86%", "motion": "stretches Nb–O"}, {"frequency_cm-1": 790, "symmetry": "A′ (⊥ b)", "relative_intensity": 61, "raman_active": true, "kinetic_energy": "O 88%", "motion": "stretches Nb–O"}, {"frequency_cm-1": 813, "symmetry": "A′ (⊥ b)", "relative_intensity": 23, "raman_active": true, "kinetic_energy": "O 90%", "motion": "stretches Nb–O"}, {"frequency_cm-1": 839, "symmetry": "A′ (⊥ b)", "relative_intensity": 87, "raman_active": true, "kinetic_energy": "O 92%", "motion": "stretches Nb–O"}, {"frequency_cm-1": 885, "symmetry": "A′ (⊥ b)", "relative_intensity": 4, "raman_active": true, "kinetic_energy": "O 94%", "motion": "stretches Nb–O"}, {"frequency_cm-1": 924, "symmetry": "A′ (⊥ b)", "relative_intensity": 13, "raman_active": true, "kinetic_energy": "O 94%", "motion": "stretches Nb–O"}, {"frequency_cm-1": 967, "symmetry": "A′ (⊥ b)", "relative_intensity": 2, "raman_active": true, "kinetic_energy": "O 91%", "motion": "stretches Nb–O"}, {"frequency_cm-1": 1003, "symmetry": "A′ (⊥ b)", "relative_intensity": 0, "raman_active": true, "kinetic_energy": "O 89%", "motion": "stretches Nb–O"}, {"frequency_cm-1": 1038, "symmetry": "A′ (⊥ b)", "relative_intensity": 0, "raman_active": true, "kinetic_energy": "O 91%", "motion": "stretches Nb–O"}]}}, "structure": {"cell": {"a": 20.539, "b": 3.77, "c": 12.015, "beta": 120.13}, "sites": [["Ti", "2a", 0, 0, 0], ["Ti", "2a", 0.0789, 0, 0.6451], ["Ti", "2a", 0.2908, 0, 0.3643], ["Nb", "2a", 0.11, 0, 0.3649], ["Nb", "2a", 0.1818, 0, 0.0055], ["Nb", "2a", 0.7069, 0, 0.6413], ["Nb", "2a", 0.8213, 0, 0.0083], ["Nb", "2a", 0.892, 0, 0.6343], ["Nb", "2a", 0.9248, 0, 0.3746], ["O", "2a", 0.0259, 0, 0.4222], ["O", "2a", 0.048, 0, 0.1972], ["O", "2a", 0.0995, 0, 0.0188], ["O", "2a", 0.1261, 0, 0.815], ["O", "2a", 0.1736, 0, 0.6023], ["O", "2a", 0.2067, 0, 0.3805], ["O", "2a", 0.2504, 0, 0.1974], ["O", "2a", 0.2936, 0, 1.003], ["O", "2a", 0.3708, 0, 0.5817], ["O", "2a", 0.4037, 0, 0.3845], ["O", "2a", 0.4991, 0, -0.0004], ["O", "2a", 0.598, 0, 0.6291], ["O", "2a", 0.6261, 0, 0.4234], ["O", "2a", 0.7103, 0, 0.0074], ["O", "2a", 0.7526, 0, 0.8136], ["O", "2a", 0.7898, 0, 0.6196], ["O", "2a", 0.8264, 0, 0.4044], ["O", "2a", 0.8776, 0, 0.1976], ["O", "2a", 0.9014, 0, 0.9899], ["O", "2a", 0.9494, 0, 0.8037], ["O", "2a", 0.9754, 0, 0.5872]], "relaxed_in": "r²SCAN", "starting_structure": "a calculated one from the Materials Project"}, "ground_state": {"method": "r²SCAN", "program": "dft", "energy_above_hull_meV_per_atom": 24, "magnetic_order": "none"}, "notes_on_the_results": {"notes": ["The mode at 396i cm⁻¹ would give the strongest line if its frequency were real. The second strongest line, at 839 cm⁻¹, is 87% as strong as the strongest, so a small error could make them change places. No line or strength counts as a value, since the structure is unstable.", "The Born charges, as means over directions and each element's atoms, are 6.31 for Ti, 6.91 for Nb and −2.88 for O. A line's dipole needn't follow from the mean Born charges, since their principal values run from 4.36 to 10.64 for Ti, from 5.28 to 8.41 for Nb and from −8.77 to −0.85 for O.", "An imaginary frequency means that in r²SCAN the crystal would distort along that vibration. Moving the atoms along the vibration at 396i cm⁻¹ would lower the space group to P1.", "The remaining notes are on the crystal's structure and ground state.", "Another structure of this formula, one from the Materials Project in space group P1, lies 19 meV per atom below the crystal."]}, "run_times": {"this_property": ["r²SCAN DFPT Γ-point phonons, permittivity and Born charges with their ground state (30 atoms, 48 k-points, further k-points of its own for the field's response): 3.2 min on 16 vCPUs (AMD EPYC)."]}}